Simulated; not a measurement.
{"formula": "Ca(HF)(AsF6)2", "space_group": "P2_1/c", "property": "band gap", "method": {"name": "HSE06, without phonons or spin–orbit coupling, but for the values that name the coupling", "program": "dft"}, "notes": ["Whether the gap is direct is left open, since the calculated cell is nearly 2 copies of a smaller one, whose bands it folds together."], "caution": "The crystal's structure or ground state is in some doubt; see the notes after the results.", "values": {"band_gap_eV": 8.05, "gap_type": null, "least_direct_gap_eV": null, "band_gap_with_spin_orbit_eV": 8.05}, "structure": {"cell": {"a": 9.602, "b": 9.384, "c": 10.519, "beta": 102.79}, "sites": [["Ca", "4e", 0.2453, 0.1635, -0.0125], ["As", "4e", 0.0059, 0.6696, 0.3227], ["As", "4e", 0.4983, 0.6317, 0.7028], ["H", "4e", 0.3171, 0.0342, 0.4083], ["F", "4e", 0.0398, 0.2549, 0.042], ["F", "4e", 0.0387, 0.5803, 0.1924], ["F", "4e", 0.1058, 0.2084, 0.7808], ["F", "4e", 0.1084, 0.546, 0.4304], ["F", "4e", 0.1477, 0.0666, 0.1774], ["F", "4e", 0.1476, 0.7192, 0.8367], ["F", "4e", 0.2616, 0.082, 0.4577], ["F", "4e", 0.3565, 0.7612, 0.202], ["F", "4e", 0.3528, 0.0304, 0.8063], ["F", "4e", 0.3939, 0.5192, 0.5855], ["F", "4e", 0.3898, 0.2569, 0.1839], ["F", "4e", 0.463, 0.5269, 0.8273], ["F", "4e", 0.4597, 0.2323, 0.9256]], "relaxed_in": "r²SCAN", "starting_structure": "a measured one from the Crystallography Open Database"}, "ground_state": {"method": "r²SCAN", "program": "dft", "energy_above_hull_meV_per_atom": 1, "band_gap_eV": 6.44, "magnetic_order": "none"}, "notes_on_the_results": {"notes": ["Spin–orbit coupling doesn't change the gap in r²SCAN on this structure, and so is taken not to change HSE06's.", "The remaining notes are on the crystal's structure and ground state.", "The crystal's relaxation moved far from the starting structure."], "on_the_method": {"known_error": "In our tests on 19 halides to which it gave over 6 eV, HSE06 was 2 eV narrower than the measured gap on average."}}, "run_times": {"this_property": ["HSE06 single point with band energies (68 atoms, 6 k-points, bands at 6 k-points): 65 s on 32 vCPUs (Intel Xeon).", "r²SCAN+SOC single point with band energies (68 atoms, 12 k-points, with a search for the band edges over many further k-points): 2.2 min on 16 vCPUs (Intel Xeon).", "Together these used 70 vCPU-minutes.", "Of these, the runs added for a study of the band edges with spin–orbit coupling (methods run: r²SCAN+SOC) used 35 vCPU-minutes.", "A calculation may also rest on runs that weren't added for it."]}}